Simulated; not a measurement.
{"formula": "Ca4GdO(BO3)3", "space_group": "Cm", "property": "the electronic and static permittivities, Born charges and optical vibrations at Γ", "method": {"name": "the dielectric response, starting from the crystal as relaxed in RPBE", "program": "our DFT code", "run_in": "RPBE", "as_run": ["Our DFT code calculated the response to a field and the vibrations at Γ by perturbation theory in RPBE, for the relaxed crystal, in its magnetic order and averaged over that order's domains."], "by_quantity": ["birefringence: RPBE, of the electrons alone, at long wavelengths; in size", "refractive index: RPBE, of the electrons alone, at long wavelengths"], "in_general": "Perturbation theory gives the electronic permittivity and, except in most magnets, the Born charges. Where it can't take the ground state's functional, another stands in. Harmonic vibrations give the ions' part. Against measurements, r²SCAN's electronic permittivity was typically 5% off (HSE06's 2%), at worst 31% high or 66% low, and the top frequency 3%. Across 120 crystals, r²SCAN's static permittivity was typically 4% off below 20, and 21% above. Our DFT code gives the electrons' response and force constants. A repeat uses VASP. Our own scripts take slopes where runs give only forces or Berry phases, impose symmetry and sum rules, find the modes, and apply Gonze and Lee's formulas."}, "notes": ["Our DFT code calculated the response to a field and the vibrations at Γ by perturbation theory in RPBE, for the relaxed crystal, in its magnetic order and averaged over that order's domains."], "values": {"electronic_permittivity": 3.17, "static_permittivity": 13.1, "refractive_index": 1.781, "birefringence": 0.036, "lowest_optical_vibration_at_Γ_in_cm⁻¹": 47, "highest_vibration_at_Γ_without_the_longitudinal_shift_in_cm⁻¹": 1291, "highest_vibration_at_Γ_with_the_longitudinal_shift_in_cm⁻¹": 1296}, "structure": {"cell": {"a": 8.237, "b": 16.364, "c": 3.626, "beta": 101.41}, "sites": [["Ca", "4b", 0, 0.1131, 0], ["Ca", "4b", 0.1212, 0.3191, 0.3341], ["Gd", "2a", 0.3592, 0, 0.6784], ["B", "2a", 0.7336, 0, 0.3752], ["B", "4b", 0.3053, 0.1955, 0.7515], ["O", "2a", 0.1884, 0, 0.0973], ["O", "2a", 0.5601, 0, 0.2877], ["O", "4b", 0.1492, 0.1727, 0.5553], ["O", "4b", 0.3187, 0.4261, 0.4189], ["O", "4b", 0.3227, 0.2704, 0.9351], ["O", "4b", 0.442, 0.1437, 0.7588]], "relaxed_in": "RPBE", "starting_structure": "a measured one from the Crystallography Open Database"}, "notes_on_the_results": {"notes": ["Electronic permittivity ε∞, with the ions held: 3.20 along b, and from 3.09 to 3.22 in the plane of a and c, with a mean of 3.17. Well below the gap and above the vibrations, the mean gives a refractive index of 1.781, and the birefringence is 0.036.", "Born charges in e, as means over directions, with their range over an element's sites: Ca +2.42 to +2.48, Gd +3.76, B +1.89 to +2.07, O −2.37 to −1.85.", "Static permittivity, with the ions free and the cell held: 15.4 along b, and from 10.5 to 13.2 in the plane of a and c, with a mean of 13.1. Of the 9.89 that the ions add to the mean, 1.59 comes from the vibration at 115 cm⁻¹ (kinetic energy 45% Ca, 36% O and 16% Gd), 1.32 from that at 199 cm⁻¹ (59% O and 34% Ca) and 0.97 from that at 275 cm⁻¹ (55% O and 38% Ca). The lowest vibration that adds 0.1 or more is at 47 cm⁻¹ (50% O, 30% Ca and 20% Gd), and adds 0.13. The polar vibrations' mean frequency, weighted by what each adds and taken over inverse squares, is 150 cm⁻¹.", "Optical vibrations at Γ, without the longitudinal shift, run from 47 to 1291 cm⁻¹, and number 51. The lowest one's kinetic energy is 50% O, 30% Ca and 20% Gd, and the highest one's 71% B and 29% O. With the field that a long polar wave brings, the highest frequency in any direction is 1296 cm⁻¹."]}, "run_times": {"this_calculation": ["Our DFT code, RPBE DFPT Γ-point phonons, permittivity and Born charges with their ground state (36 atoms, 24 k-points, spin-polarised): 56 min on 16 vCPUs (AMD EPYC)."]}}